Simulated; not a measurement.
{"formula": "Rb3Pm2DyTe6", "space_group": "C2/m", "property": "refractive index and optical absorption", "method": {"name": "r²SCAN+rVV10 by independent particles, moved to HSE06's gap, without excitons, local fields, phonons or spin–orbit coupling", "program": "our DFT code", "known_error": "We have no test with 4f electrons held in the core, and in our tests on 54 other crystals with direct gaps over 1.2 eV, it missed the refractive index measured below the gap by 3% on average."}, "notes": ["If p, d or f levels of Te form a band edge, spin–orbit coupling mixes them, which can brighten a weak or forbidden transition, though not one that parity forbids. The 4f electrons of Pm and Dy are held in the core, so every transition from or to them is missing, and the real crystal can absorb light below these onsets.", "The onsets share the error of HSE06's gap. In our tests on six semiconductors with 4f electrons in the core, HSE06's gap was narrower than the measured one, mostly an edge of absorption, by 0.35 eV on average and by up to 0.6.", "Coordinates of k are in the reciprocal axes of the conventional cell.", "The remaining notes are on the crystal's structure and ground state.", "Pm and Dy are calculated as trivalent, with their 4f electrons held in the core, so those moments and levels are left out. Their PAW files are pslibrary's, regenerated with an added f projector that was set by agreement with VASP.", "The gap in r²SCAN+rVV10 is typically 20 to 30% too narrow, by our tests.", "With spin–orbit coupling a gap in r²SCAN+rVV10 is usually too narrow, so it needn't be nearer the real one than the gap without.", "The ground state's values with spin–orbit coupling are our DFT code's without it, plus the changes that VASP finds in r²SCAN, since our DFT code can't add it with our PAW files that hold 4f electrons in the core."], "caution": "Some of these results are doubtful; see the notes after them.", "values": {"refractive_index_at_long_wavelengths": 2.48, "electronic_permittivity": 6.15, "refractive_index_at_589_nm": 2.79, "refractive_index_at_589_nm_by_polarisation": {"perpendicular to the ab plane": 2.59, "along b": 2.89, "along a": 2.89}, "birefringence_at_long_wavelengths": 0.165, "birefringence_at_589_nm": 0.306, "abbe_number": null, "onset_of_direct_absorption_at_1_per_μm_eV": 2.74, "onset_above_band_gap_eV": 0.83, "onset_of_direct_absorption_at_10_per_μm_eV": 2.84, "direct_absorption_at_589_nm_per_μm": 0, "efficiency_of_an_ideal_solar_cell_0.5_μm_thick_by_direct_absorption_percent": 5.4}, "structure": {"cell": {"a": 7.874, "b": 13.638, "c": 8.841, "beta": 107.27}, "sites": [["Rb", "2a", 0, 0, 0], ["Rb", "4g", 0, 0.3313, 0], ["Pm", "4h", 0, 0.1664, 0.5], ["Dy", "2d", 0, 0.5, 0.5], ["Te", "4i", 0.2415, 0, 0.7057], ["Te", "8j", 0.2318, 0.3364, 0.7047]], "relaxed_in": "r²SCAN+rVV10", "starting_structure": "a calculated one from the Alexandria database"}, "ground_state": {"method": "r²SCAN+rVV10", "program": "our DFT code", "energy_above_hull_meV_per_atom": 1, "magnetic_order_without_4f_moments": "none"}, "notes_on_the_results": {"notes": ["Every transition is moved up by 0.41 eV, which makes the least direct gap 2.52 eV, as in HSE06. The band gap in HSE06 is 1.91 eV, and without phonons nothing is absorbed between the two.", "The transition across r²SCAN+rVV10's least direct gap, at a point near k = (0, 0.84, 0), is forbidden or nearly so: its Kane energy 2|p|²/m is under 0.01 eV. The first transition at that point whose mean Kane energy is 1 eV or more lies 0.42 eV higher.", "The polarisations' onsets lie close together: their spread, from where one reaches 1 per μm to where all do, is 0.08 eV.", "Up to 10 eV, the mean ε₂, smoothed by 0.1 eV, has peaks of 11 at 3.1 eV and 8.7 at 5.2 eV.", "The mean index rises by 0.4218 from 656 to 486 nm, for an Abbe number of 4.3, which doesn't count, since the crystal absorbs at or near those wavelengths.", "Sunlight (AM1.5G) offers 16.7 mA/cm² above the band gap of 1.91 eV, of which a film 500 nm thick on a mirror, with no reflection at its front, absorbs 3.7 by direct transitions. With only the radiative loss of a perfect absorber with that gap, a film's efficiency would be 5.4%. With so indirect a gap a real film also absorbs with a phonon's help, as silicon does, and could be far more efficient.", "Spin–orbit coupling, which is left out, narrows the least direct gap by an estimated 0.12 eV, and may move the onsets by as much.", "The remaining notes are on the crystal's structure and ground state.", "The ground state's band edges weren't searched for again with spin–orbit coupling, so its gap with that may be too wide."]}, "run_times": {"this_property": ["Our DFT code, HSE06 single point with band energies (12 atoms, 3×3×3 k-mesh, bands at 7 k-points): 5.3 min on 16 vCPUs (Intel Xeon).", "Our DFT code, r²SCAN+rVV10 single point with independent-particle optics (12 atoms, 36 k-points, 170 bands, k·p interpolation between the k-points): 2.6 min on 4 vCPUs (Intel Xeon).", "Our DFT code, r²SCAN+rVV10 single point with independent-particle optics (12 atoms, 36 k-points, 1 k-point for the optics, 41 empty bands): 57 s on 4 vCPUs (Intel Xeon).", "Together these used 99 vCPU-minutes."]}}